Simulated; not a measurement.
{"stack_from_the_bottom_up": "RuAl(110) | C54 TiSi2(001)", "subject": "The electrical resistance and the adhesion of a clean, sharp join of two conductors, as at the floor of a via in a chip's wiring.", "series": ["Sharp joins with RuAl(110) (what changes is the other conductor, and with it the match of the lattices)", "Sharp joins with C54 TiSi2(001) (what changes is the other conductor, and with it the match of the lattices)"], "method": {"structure": "Plane-wave PAW r²SCAN in our DFT code, at 0 K, with a smooth cutoff centred on 450 eV and no spin–orbit coupling. The slab has 155 atoms and 99 Å², with vacuum beyond it and a dipole correction. Its crystals share one plane lattice, at which each bulk was relaxed along the normal. Each lead's outer planes keep that bulk's spacing, and the upper ones move as one block. The rest was relaxed with 8 k-points in the plane and 0.2 eV of Gaussian smearing, without spin.", "search": "The learned potentials PET-MAD-XS and PET-MAD proposed forms, in 360 relaxations and short anneals. Those varied each crystal's translation and twin, and the number of each lead's atoms at its face (by whole formula units), which come from or go to its bulk. 2 of 2 independent searches ended within 0.01 J/m² of PET-MAD's lowest. r²SCAN relaxed 5 forms, and the lowest that kept both leads' crystals whole is given. The faces, their terminations and orientation, and the repeat were chosen, and not searched. The interfaces were kept sharp, so mixing and reaction weren't tried.", "resistance": "Landauer transmission at zero bias between two semi-infinite perfect crystals, from plane-wave PAW DFT in our DFT code, in r²SCAN, PBEsol and LAK (the meta-GGA of Lebeda, Aschebrock and Kümmel), all on one structure. The junction's potential comes from a slab of 325 atoms, with about 15 Å or more of each crystal, k-points that span 38 Å or more, a Gaussian smearing of 0.1 eV and no search for lower electronic states. Each crystal's potential comes from a bulk run of its own. The plane waves fade out smoothly around 450 eV in r²SCAN, 360 eV in PBEsol and 570 eV in LAK. The conductance per area, G, is averaged over the electrons' energies at 300 K, with the atoms at rest, and is summed over 50 inequivalent k-points in r²SCAN, on a fixed mesh of 12×8. With G₁ and G₂ the perfect crystals' ballistic conductances, the specific resistance is 1/G − (1/G₁ + 1/G₂)/2, a formula that takes the arriving electrons' directions to be randomised. 1 fΩ m² is 10⁻¹⁵ Ω m².", "adhesion": "The work of adhesion parts two materials. A bare lead is left with a perfect, pure face, for which any atoms come from or go to its bulk. Each half keeps the stack's plane lattice, and was shaken and relaxed by r²SCAN, with no search for reconstructions. The energies are single points with 20 k-points and 0.15 eV of smearing, extrapolated to none, each with a search for lower electronic states, which tries other magnetic orders in r²SCAN only. PBEsol and RPBE use r²SCAN's structures, scaled evenly to their own mean volume of the two leads."}, "checks_and_errors": {"resistance": "This method missed its lab check. On sharp joins of 27 pairs of elemental metals, the main method differed from the resistances measured in cold, mostly sputtered multilayers by a factor of 1.8 on average, with 16 too high, and several off by over threefold. A magnet counted by a quarter of the sum of its two spins' resistances. Without the 4 pairs that mix most in those samples the mean factor was 1.6. Where two pairs' measurements differ by over 75%, it ordered them rightly 83% of the time. Through a layer of h-BN it was many orders of magnitude under the one measurement, whose transferred sheet may not have been in clean contact. We found no usable measurement for a conducting liner, a residue or a compound's join. As a second code, SIESTA with TBtrans repeated 88 of our smaller junctions in PBEsol, on the same structures and by the same formula. Of those, 53 had a liner or residue, and 81 were drawn at random. It gave no result on 2 more. It hadn't finished 2 more. Our DFT code's whole resistance differed from SIESTA's by a median 1.9%, and by at most 17%.", "adhesion": "Works of adhesion missed our lab check, on 12 similar pairs, nearly all with Cu. Clean cells at 0 K differed from the measurements, most of which were made hot, by 99% of their size on average (10 too high).", "our_tests_of_these_stacks": "In 12 stacks, longer leads with refined k-points moved the resistance by under 4%, but by 9% through graphene. In eight, denser k-points moved the work by under 1%. Relaxing 4 Å more of each lead moved the work by up to 3%, and the resistance by up to 4% in six joins and by 5, 9 and 21% through three crystalline films. In 12 joins drawn at random, a search of twice the effort from another seed found a form over 0.01 J/m² lower once, by 0.02 J/m². Another orientation can change both values far more. ", "limits": "A real join is often rough, mixed or contaminated. A small repeat has no widely spaced misfit dislocations, and fixes the crystals' orientation and strain."}, "layers_in_r²SCAN": {"lower RuAl": {"crystal": "CsCl type", "surface_cells": 8, "principal_strains_in_the_plane_percent": [-0.1, -1.0], "strain_along_the_normal_percent": 0.4}, "upper TiSi2": {"crystal": "C54", "axes_of_its_indices_A": [4.8, 8.2, 8.5], "surface_cells": 5, "principal_strains_in_the_plane_percent": [1.1, 0.1], "strain_along_the_normal_percent": -0.2, "least_angle_between_its_closest_rows_and_those_of_the_crystal_below_deg": 24}, "atoms_added_to_the_lower_and_the_upper_lead's_perfect_face": [0, 0]}, "resistance": {"by_method": {"r²SCAN": {"specific_resistance_fOhm_m2": 2.0, "conductance_per_fOhm_m2": 0.3013, "perfect_crystal's_ballistic_conductance_per_fOhm_m2": {"lower RuAl": 1.35, "upper TiSi2": 0.526}, "percent_of_channels_reflected": {"lower RuAl": 77.7, "upper TiSi2": 42.7}, "percent_that_must_reflect_for_want_of_a_channel_at_the_same_wavevector_of_this_cell": {"lower RuAl": 61.0, "upper TiSi2": 0.0}, "change_in_the_resistance_on_every_other_k_point_percent": 0.1}, "PBEsol": {"specific_resistance_fOhm_m2": 1.97, "conductance_per_fOhm_m2": 0.3047, "perfect_crystal's_ballistic_conductance_per_fOhm_m2": {"lower RuAl": 1.36, "upper TiSi2": 0.528}, "percent_of_channels_reflected": {"lower RuAl": 77.6, "upper TiSi2": 42.2}, "percent_that_must_reflect_for_want_of_a_channel_at_the_same_wavevector_of_this_cell": {"lower RuAl": 61.0, "upper TiSi2": 1.0}, "change_in_the_resistance_on_every_other_k_point_percent": 0.3}, "LAK": {"specific_resistance_fOhm_m2": 2.05, "conductance_per_fOhm_m2": 0.297, "perfect_crystal's_ballistic_conductance_per_fOhm_m2": {"lower RuAl": 1.35, "upper TiSi2": 0.528}, "percent_of_channels_reflected": {"lower RuAl": 78.1, "upper TiSi2": 43.8}, "percent_that_must_reflect_for_want_of_a_channel_at_the_same_wavevector_of_this_cell": {"lower RuAl": 61.0, "upper TiSi2": 0.0}, "change_in_the_resistance_on_every_other_k_point_percent": 0.4}}, "range_across_methods_as_percent_of_their_mean": 4.2, "what_it_adds_to_a_via_of_10_by_10_nm_in_r²SCAN_ohm": 20.0, "specific_resistance_if_the_join_scattered_every_electron_at_random_from_r²SCAN's_leads_fOhm_m2": 1.32}, "adhesion": {"lower RuAl | upper TiSi2": {"work_of_adhesion_J_m2": {"r²SCAN": 4.06, "PBEsol": 4.24, "RPBE": 3.44}, "work_functions_of_the_parted_faces_in_r²SCAN_eV": {"lower half": 4.8, "upper half": 3.69}}}, "other_low_forms": [{"r²SCAN_energy_over_the_given_form_J_m2": 0.005, "r²SCAN_specific_resistance_fOhm_m2": 2.01}], "with_copper_for_comparison": {"Cu(111) | RuAl(110)": {"specific_resistance_fOhm_m2": {"r²SCAN": 1.05, "PBEsol": 1.0, "LDA": 0.997}, "work_of_adhesion_J_m2": {"r²SCAN": 3.15, "PBEsol": 3.33, "RPBE": 2.43}, "notes": ["r²SCAN's resistance is with spin, and with moments of up to 0.3 μB at or near the join. Without spin the same structure has 1.02 fΩ m² (4% less). PBEsol and LDA lost those moments, which may be an artefact of r²SCAN, so the value without spin is the one to compare across methods."]}, "Cu(111) | C54 TiSi2(001)": {"specific_resistance_fOhm_m2": {"r²SCAN": 1.87, "PBEsol": 1.87, "LAK": 1.88}, "work_of_adhesion_J_m2": {"r²SCAN": 2.52, "PBEsol": 2.77, "RPBE": 1.93}}}, "bonds_and_charges_in_r²SCAN": {"lower RuAl | upper TiSi2": {"spacing_of_the_two_first_layers_A": 2.23, "their_ranges_of_heights_A": [0.61, 0.27], "pairs_of_the_two_materials": {"Al-Si": {"shortest_A": 2.65, "within_2.78_A": {"per_nm2": 6.0, "mean_A": 2.68}}, "Al-Ti": {"shortest_A": 2.58, "within_3.19_A": {"per_nm2": 7.0, "mean_A": 2.77}}, "Ru-Si": {"shortest_A": 2.32, "within_3.07_A": {"per_nm2": 16.1, "mean_A": 2.47}}, "Ru-Ti": {"shortest_A": 2.9, "within_3.48_A": {"per_nm2": 12.1, "mean_A": 3.1}}}, "atoms_at_the_interface": {"lower RuAl": {"Al": {"atoms": 8, "mean_bader_charge_e": 1.9, "mean_hirshfeld_moment_muB": 0.0}, "Ru": {"atoms": 8, "mean_bader_charge_e": -1.87, "mean_hirshfeld_moment_muB": 0.0}}, "upper TiSi2": {"Ti": {"atoms": 5, "mean_bader_charge_e": 1.26, "mean_hirshfeld_moment_muB": 0.0}, "Si": {"atoms": 10, "mean_bader_charge_e": -0.32, "mean_hirshfeld_moment_muB": 0.0}}}}, "the leads' deeper relaxed planes": {"lower RuAl": {"Al": {"atoms": 16, "mean_bader_charge_e": 2.11, "mean_hirshfeld_moment_muB": 0.0}, "Ru": {"atoms": 16, "mean_bader_charge_e": -2.31, "mean_hirshfeld_moment_muB": -0.01}}, "upper TiSi2": {"Ti": {"atoms": 10, "mean_bader_charge_e": 1.26, "mean_hirshfeld_moment_muB": 0.0}, "Si": {"atoms": 20, "mean_bader_charge_e": -0.63, "mean_hirshfeld_moment_muB": 0.0}}}, "net_bader_charge_e_per_nm2": {"lower RuAl": -3.1, "upper TiSi2": 3.1}}, "notes": ["r²SCAN found moments of up to 0.3 μB in the stack, 0.4 μB in the lower half and 0.4 μB in the upper half, counting the slab's far faces. The other methods' single points lost them, so those moments may be an artefact of r²SCAN."], "structure": {"about": "The relaxed slab. Its first 32 atoms and its next 30 are perfect crystal, which the lower and the upper lead continue.", "cell_A": [[8.3511, 0.0, 0.0], [-4.2062, 11.9128, 0.0], [0.0, 0.0, 33.0]], "atoms_A": [["Al", -2.115, 10.424, 8.617], ["Al", 2.061, 10.424, 8.617], ["Al", -2.107, 7.446, 8.617], ["Al", 2.069, 7.446, 8.617], ["Al", 6.252, 4.467, 8.617], ["Al", 2.076, 4.467, 8.617], ["Al", 6.259, 1.489, 8.617], ["Al", 2.084, 1.489, 8.617], ["Ru", 0.0, 0.0, 8.617], ["Ru", 4.176, 0.0, 8.617], ["Ru", 4.152, 8.935, 8.617], ["Ru", -0.023, 8.935, 8.617], ["Ru", 4.16, 5.956, 8.617], ["Ru", -0.015, 5.956, 8.617], ["Ru", 4.168, 2.978, 8.617], ["Ru", -0.008, 2.978, 8.617], ["Al", 4.149, 10.424, 6.5], ["Al", -0.027, 10.424, 6.5], ["Al", 4.156, 7.446, 6.5], ["Al", -0.019, 7.446, 6.5], ["Al", 4.164, 4.467, 6.5], ["Al", -0.012, 4.467, 6.5], ["Al", 4.172, 1.489, 6.5], ["Al", -0.004, 1.489, 6.5], ["Ru", 6.263, 0.0, 6.5], ["Ru", 2.088, 0.0, 6.5], ["Ru", 2.065, 8.935, 6.5], ["Ru", -2.111, 8.935, 6.5], ["Ru", 2.072, 5.956, 6.5], ["Ru", -2.103, 5.956, 6.5], ["Ru", 2.08, 2.978, 6.5], ["Ru", 6.256, 2.978, 6.5], ["Ti", -0.033, 11.611, 23.684], ["Ti", 4.149, 9.228, 23.684], ["Ti", -0.021, 6.846, 23.684], ["Ti", 4.161, 4.463, 23.684], ["Ti", -0.008, 2.081, 23.684], ["Si", 2.757, 2.052, 23.68], ["Si", 2.733, 11.583, 23.68], ["Si", -1.437, 9.2, 23.68], ["Si", 2.745, 6.818, 23.68], ["Si", -1.424, 4.435, 23.68], ["Si", -2.799, 11.639, 23.68], ["Si", 1.383, 9.256, 23.68], ["Si", 5.565, 6.874, 23.68], ["Si", 1.395, 4.491, 23.68], ["Si", 5.577, 2.109, 23.68], ["Ti", 4.167, 2.081, 25.803], ["Ti", 4.143, 11.611, 25.803], ["Ti", -0.027, 9.228, 25.803], ["Ti", 4.155, 6.846, 25.803], ["Ti", -0.015, 4.463, 25.803], ["Si", 1.402, 2.109, 25.807], ["Si", 1.377, 11.639, 25.807], ["Si", -2.792, 9.256, 25.807], ["Si", 1.389, 6.874, 25.807], ["Si", 5.571, 4.491, 25.807], ["Si", -1.443, 11.583, 25.807], ["Si", 2.739, 9.2, 25.807], ["Si", -1.431, 6.818, 25.807], ["Si", 2.751, 4.435, 25.807], ["Si", 6.933, 2.052, 25.807], ["Al", 4.133, 10.36, 14.856], ["Al", -0.012, 10.487, 14.857], ["Al", 4.172, 7.444, 14.705], ["Al", -0.045, 7.384, 14.885], ["Al", 4.163, 4.466, 14.864], ["Al", -0.012, 4.467, 14.669], ["Al", 4.156, 1.49, 14.704], ["Al", 0.021, 1.549, 14.885], ["Ru", 6.313, 0.135, 15.279], ["Ru", 2.048, 0.058, 15.186], ["Ru", 2.013, 8.798, 15.279], ["Ru", -2.072, 8.876, 15.186], ["Ru", 2.083, 5.909, 15.13], ["Ru", 6.232, 5.893, 15.233], ["Ru", 2.094, 3.04, 15.233], ["Ru", 6.245, 3.024, 15.13], ["Al", 2.061, 10.423, 12.94], ["Al", -2.115, 10.423, 12.939], ["Al", 2.071, 7.435, 12.871], ["Al", -2.106, 7.446, 12.877], ["Al", 2.07, 4.469, 12.84], ["Al", 6.258, 4.464, 12.84], ["Al", 2.082, 1.488, 12.877], ["Al", 6.257, 1.498, 12.871], ["Ru", -0.021, 11.893, 12.821], ["Ru", 8.339, 0.001, 12.875], ["Ru", -0.011, 8.933, 12.876], ["Ru", 4.143, 8.954, 12.82], ["Ru", -0.024, 5.982, 12.805], ["Ru", 4.169, 5.933, 12.811], ["Ru", 0.0, 2.952, 12.805], ["Ru", 4.158, 3.001, 12.811], ["Al", -0.03, 10.4, 10.712], ["Al", 4.151, 10.447, 10.712], ["Al", -0.018, 7.471, 10.707], ["Al", 4.155, 7.443, 10.704], ["Al", -0.012, 4.467, 10.701], ["Al", 4.164, 4.467, 10.689], ["Al", -0.005, 1.463, 10.707], ["Al", 4.172, 1.491, 10.704], ["Ru", 2.096, -0.007, 10.753], ["Ru", 6.255, -0.011, 10.745], ["Ru", -2.119, 8.941, 10.753], ["Ru", 2.073, 8.945, 10.745], ["Ru", -2.099, 5.963, 10.728], ["Ru", 2.069, 5.961, 10.73], ["Ru", 6.259, 2.973, 10.73], ["Ru", 2.075, 2.972, 10.728], ["Ti", 4.135, 11.629, 17.303], ["Ti", -0.016, 9.214, 17.303], ["Ti", 4.182, 6.854, 17.264], ["Ti", -0.013, 4.465, 17.245], ["Ti", 4.143, 2.076, 17.264], ["Si", 1.232, 11.517, 17.36], ["Si", -2.898, 9.247, 17.334], ["Si", 1.4, 7.0, 17.13], ["Si", 5.594, 4.441, 17.094], ["Si", 1.393, 1.9, 17.165], ["Si", 2.888, 9.325, 17.361], ["Si", -1.419, 7.03, 17.166], ["Si", 2.73, 4.489, 17.095], ["Si", 6.924, 1.93, 17.13], ["Si", -1.334, 11.595, 17.335], ["Ti", 2.058, 10.421, 19.469], ["Ti", -2.112, 8.015, 19.433], ["Ti", 2.065, 5.655, 19.346], ["Ti", 6.257, 3.273, 19.346], ["Ti", 2.083, 0.914, 19.433], ["Si", 4.873, 0.869, 19.415], ["Si", -3.5, 10.409, 19.443], ["Si", 0.664, 7.975, 19.408], ["Si", 4.836, 5.581, 19.36], ["Si", 0.67, 3.212, 19.357], ["Si", -0.735, 10.432, 19.443], ["Si", 3.449, 8.059, 19.415], ["Si", -0.699, 5.716, 19.357], ["Si", 3.486, 3.347, 19.359], ["Si", 7.659, 0.954, 19.409], ["Ti", 6.261, 0.888, 21.548], ["Ti", -2.117, 10.42, 21.557], ["Ti", 2.061, 8.039, 21.548], ["Ti", 6.247, 5.659, 21.525], ["Ti", 2.075, 3.268, 21.525], ["Si", 3.508, 0.928, 21.541], ["Si", 3.481, 10.455, 21.56], ["Si", -0.691, 8.077, 21.544], ["Si", 3.486, 5.7, 21.508], ["Si", -0.676, 3.325, 21.505], ["Si", 0.635, 10.385, 21.56], ["Si", 4.815, 7.998, 21.541], ["Si", 0.647, 5.602, 21.505], ["Si", 4.836, 3.227, 21.508], ["Si", 0.662, 0.849, 21.544]]}, "run_times": ["r²SCAN relaxation of a bulk crystal, in our DFT code, 2 runs (2 to 6 atoms): 8 to 24 s each on 16 vCPUs (AMD EPYC).", "r²SCAN relaxation of the bulk crystals on their common plane lattice, in our DFT code (6 atoms): 59 s on 16 vCPUs (AMD EPYC).", "search for the stack's forms with the learned potentials PET-MAD-XS and PET-MAD, 2 runs (155 atoms): 620 to 826 s each on 16 vCPUs (AMD EPYC).", "r²SCAN relaxation of the stack, in our DFT code, 5 runs (155 to 158 atoms): 160 to 1,119 s each on 32 vCPUs (Intel Xeon).", "r²SCAN single point of a strained bulk crystal, in our DFT code (6 atoms): 75 s on 16 vCPUs (AMD EPYC).", "r²SCAN single point, in our DFT code, 2 runs (155 atoms): 111 to 112 s each on one H100.", "r²SCAN relaxation of one of the parted halves, in our DFT code, 3 runs (75 to 80 atoms): 66 to 285 s each on 16 vCPUs (AMD EPYC, Intel Xeon).", "r²SCAN single point, in our DFT code, 3 runs (75 to 80 atoms): 777 to 2,271 s each on 16 vCPUs (AMD EPYC).", "PBEsol relaxation of a bulk crystal, in our DFT code, 2 runs (2 to 6 atoms): 9 to 32 s each on 16 vCPUs (AMD EPYC).", "PBEsol single point, in our DFT code, 2 runs (80 to 155 atoms): 13 to 22 s each on one H100.", "RPBE relaxation of a bulk crystal, in our DFT code, 2 runs (2 to 6 atoms): 11 to 37 s each on 16 vCPUs (AMD EPYC).", "RPBE single point, in our DFT code, 2 runs (80 to 155 atoms): 17 to 25 s each on one H100.", "PBEsol single point, in our DFT code (75 atoms): 319 s on 16 vCPUs (Intel Xeon).", "RPBE single point, in our DFT code (75 atoms): 349 s on 16 vCPUs (Intel Xeon).", "r²SCAN transmission in our DFT code, 2 runs (325 atoms): 144 to 151 s each on one H100.", "PBEsol transmission in our DFT code (325 atoms): 113 s on one H100.", "LAK transmission in our DFT code (325 atoms): 195 s on one H100."]}